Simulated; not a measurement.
{"formula": "CaI2", "space_group": "P-3m1", "property": "relaxed structure and ground state", "method": {"name": "HSEsol", "program": "dft", "in_general": "The crystal is relaxed with density functional theory in a plane-wave PAW code, using HSEsol, a hybrid of PBEsol with a quarter of exact exchange at short range, with spin. DFT starts from a learned potential's guess (PET-MAD or PET-OMat) where that lies near the starting structure, and from the starting structure too where the guess goes far. A few collinear magnetic orders are tried wherever a moment survives, and the relaxation keeps the starting symmetry unless such an order lowers it. All this is at 0 K, for perfectly ordered crystals, without zero-point energy, spin–orbit coupling, a Hubbard U or long-range dispersion forces. Here r²SCAN relaxes each crystal first and searches its magnetic orders. HSEsol then relaxes it again on a coarser k-mesh, and its energy is corrected to the usual mesh by the change that r²SCAN shows between the two. In HSE06, where we tested it, that leaves an error of about 2 meV per atom in an insulator, and up to 20 in a metal. Where both functionals give a crystal no moments and a gap of over 0.15 eV, and r²SCAN shows that the coarser mesh displaces its structure, that is corrected in the same way.", "caveats": ["Spin–orbit coupling, which is left out, may narrow this gap. In our tests on 207 iodides, pooled over methods from PBE and r²SCAN to hybrids and G₀W₀, it took 0.2 eV off the gap in the median, and up to 0.5.", "HSEsol keeps HSE06's screening length, which HSE06's authors chose partly by its agreement with 13 solids' measured band gaps, and this crystal may have been among them."]}, "values": {"volume_Å3_per_atom": 41.1, "density_g_per_cm3": 3.96, "formation_energy_eV_per_atom": -1.807, "band_gap_eV": 4.63, "least_direct_gap_eV": 5.2, "magnetic_order": "none"}, "structure": {"cell": {"a": 4.462, "c": 7.151}, "sites": [["Ca", "1a", 0, 0, 0], ["I", "2d", "1/3", "2/3", 0.2446]], "relaxed_in": "HSEsol", "starting_structure": "a calculated one from the Materials Project", "before_relaxation": {"space_group": "P-3m1", "cell": {"a": 4.529, "c": 7.21}, "sites": [["Ca", "1a", 0, 0, 0], ["I", "2d", "1/3", "2/3", 0.2443]]}}, "measured": ["Measured at an unlisted temperature: a = 4.480 Å and c = 6.960 Å (Wyckoff, Crystal Structures, volume 1, 1963; COD 9009097). The relaxed volume is 1.9% larger. Only the cell is compared, since that entry's coordinates are uncertain."], "notes_on_the_results": {"notes": ["Relaxed CaI₂: space group P-3m1, 3 atoms in the primitive cell, 41.10 Å³ per atom, 3.96 g/cm³", "Neighbours: Ca has 6 I at 3.11 Å [CaI₆ octahedron]. I has 3 Ca at 3.11 Å.", "The strongest bonds, judged by their lengths, form layers, and the shortest contact between those is I–I at 4.47 Å.", "Formation energy: −1.807 eV per atom, from fcc Ca (space group Fm-3m) and solid I₂ (space group Cmce).", "Magnetism: no moments.", "r²SCAN had relaxed the crystal to 42.72 Å³ per atom.", "Band gap (HSEsol): 4.63 eV, indirect, from Γ to M. The least direct gap is 5.20 eV, at Γ. Spin–orbit coupling, which is left out, may narrow this gap. In our tests on 207 iodides, pooled over methods from PBE and r²SCAN to hybrids and G₀W₀, it took 0.2 eV off the gap in the median, and up to 0.5. On this structure r²SCAN's gap is 4.10 eV, and its least direct gap is 4.76 eV."]}, "run_times": {"this_calculation": ["r²SCAN single point, 3 runs (3 atoms): from 1 s (36 k-points) to 5 s (100 k-points, spin-polarised) on 4 vCPUs (AMD EPYC), summing to 9 s.", "r²SCAN relaxation, 2 runs (3 atoms): 12 s (320 k-points, 3 steps) and 13 s (100 k-points, 7 steps) on 4 vCPUs (Intel Xeon).", "HSEsol relaxation (3 atoms, 36 k-points, 7 steps): 40 s on 16 vCPUs (AMD EPYC).", "r²SCAN single point with band energies, 2 runs (3 atoms, 100 k-points): 3 s (bands at 33 k-points) and 5 s (bands at 69 k-points) on 4 vCPUs (Intel Xeon).", "HSEsol single point with band energies (3 atoms, 75 k-points, bands at 2 k-points): 8 s on 16 vCPUs (AMD EPYC).", "Together these used 16 vCPU-minutes."]}}